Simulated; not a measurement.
{"formula": "ScPtSi2", "space_group": "Pnma", "property": "electric field gradients and quadrupole couplings", "method": {"name": "r²SCAN", "program": "dft", "known_error": "These runs use's own PAW data, which differ from the ground state's."}, "notes": ["The gradients are for atoms at rest. Vzz is the tensor's principal value of largest size. A coupling is the size of eQVzz/h, for the isotope's tabulated quadrupole moment Q (Stone, IAEA, INDC(NDS)-0833, 2021). A site's number counts its element's sites in the structure's order.", "Spin–orbit coupling is left out, which can move the gradients at and beside Pt. In our tests it moved some heavy elements' by next to nothing, and Bi's in Bi₂Se₃ by over half.", "We haven't compared a gradient at Pt with measurement, so the known error doesn't cover it."], "caution": "Some of these results are doubtful; see the notes after them.", "structure": {"cell": {"a": 6.355, "b": 4.094, "c": 10.438}, "sites": [["Sc", "4c", 0.1622, 0.25, 0.1954], ["Pt", "4c", 0.1631, 0.25, 0.8833], ["Si", "4c", 0.038, 0.25, 0.6628], ["Si", "4c", 0.3145, 0.25, 0.503]], "relaxed_in": "r²SCAN", "starting_structure": "a calculated one from the Alexandria database"}, "values": {"sites": {"Sc": {"Vzz_1e21_V_per_m2": 1.97, "asymmetry": 0.54, "isotope": "45Sc", "quadrupole_coupling_size_MHz": 10.5, "highest_NQR_line_MHz": 2.18}, "Pt": {"Vzz_1e21_V_per_m2": 1.96, "asymmetry": 0.98}, "Si1": {"Vzz_1e21_V_per_m2": 2.1, "asymmetry": 0.33}, "Si2": {"Vzz_1e21_V_per_m2": 3.95, "asymmetry": 0.14}}}, "ground_state": {"method": "r²SCAN", "program": "dft", "energy_above_hull_meV_per_atom": 50, "magnetic_order": "none"}, "notes_on_the_results": {"notes": ["At Pt, a coarser mesh of k-points changes the gradient by 7%.", "By Löwdin's projections in the DFT code, Pt's d orbitals hold 8.91 electrons, and dxy + dx²−y² − (dxz + dyz)/2 − dz² is +0.05, with z along the axis of Vzz. These counts move charge from anions to cations, so they compare only between sites with like neighbours, and to about 0.03 electron. A positive imbalance makes Vzz more positive, but uneven p orbitals, which aren't counted, often outweigh it.", "The gradient at Pt is what is left of large parts that cancel.", "At Sc, Si1 and Si2, a coarser mesh of k-points may change the gradient by up to a quarter, or by 0.04 × 10²¹ V/m² where it is small.", "Where the asymmetry is near 1, Vzz's sign and axis say little."]}, "run_times": {"this_property": ["r²SCAN single point with electric field gradients (16 atoms, 720 k-points): 69 s on 4 vCPUs (Intel Xeon).", "r²SCAN single point with electric field gradients on a coarser k-mesh as a check (16 atoms, 324 k-points): 41 s on 4 vCPUs (Intel Xeon).", "r²SCAN single point (16 atoms, 324 k-points): 16 s on 16 vCPUs (Intel Xeon).", "Together these used 12 vCPU-minutes."]}}